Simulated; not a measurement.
{"material": "amorphous AlTaO₄ on Ge", "family": "amorphous insulators on silicon, germanium and other cubic channels", "design": {"channel": "Ge", "host": "Ta", "guest": "Al", "share": 0.5, "nitrogen": 0}, "what": "one cell of amorphous AlTaO₄", "formula": "Al18Ta18O72", "method": "Quenched from the melt with the learned potential PET-MAD, which also gave the vibrations, and relaxed with its cell in r²SCAN (our DFT code). The gap with vibrations is from one snapshot, so its difference from the gap at rest is noisy. A gap is at Γ. It passes over one filled level for every 20 anions, and up to as many empty ones that are spread over fewer than ten atoms. The optical permittivity is from r²SCAN in VASP.", "check_against_measurements": {"summary": "This method failed its check, against internal photoemission from one group on 12 channels and photoemission from seven groups on silicon. Between channels, a change in the insulator's conduction edge over the channel's valence edge was 0.68 eV off (root mean square), where 0.5 was allowed and predicting no change gives 0.70. A change of insulator was 0.69 eV off for electrons, against 0.64, and 0.87 for holes, against 0.92. Without silica, both were about twice as far off as predicting no change. Against internal photoemission, the conduction edges of insulators other than silica lay 0.5 eV too low on silicon, on average, and 0.5 eV too high on germanium. Barriers for holes were 0.7 eV too high on average, and Al₂O₃'s and HfO₂'s on silicon 0.9 to 2.3 eV too high. Nine of the alloy channels weren't compared, SiGe among them. The channel's gap, which the barrier for electrons subtracts, is unchecked, as are the density, the permittivity and the bonds.", "properties": {}}, "caveats": ["By our own rule, a cell is partly crystallised if its cations' strongest Bragg peak is over half a perfect crystal's. Glassy ones have 0.15 to 0.4 of it, and some lie between.", "The hybrid's gaps of these glasses can miss those of real films by about 2 eV either way. Silica's is 9.9 eV against a measured 8.9 (Afanas'ev and Stesmans, 2000)."], "quench_ps": 13.8, "partly_crystallised": false, "density_g_cm3": 5.367, "optical_permittivity_zz": 3.263, "gap_ev": {"r2scan": 4.123, "hse06": 5.279, "dielectric_dependent_pbe0": 6.609, "dielectric_dependent_pbe0_with_vibrations": 6.359}, "cations": {"Al": {"anions_around": 4.333, "median_bond_angstrom": 1.781}, "Ta": {"anions_around": 5.667, "median_bond_angstrom": 1.963}}, "largest_force_left_ev_angstrom": 0.033, "structure_from_learned_potential": {"lattice_angstrom": [[11.479, 0.0, 0.0], [0.0, 11.479, 0.0], [0.0, 0.0, 11.479]], "sites_fractional": [["Ta", 0.7658, 0.6503, 0.4781], ["Al", 0.4887, 0.7456, 0.4401], ["Ta", 0.9034, 0.8324, 0.6779], ["O", 0.2657, 0.0104, 0.3197], ["Al", 0.0537, 0.0078, 0.5383], ["O", 0.2409, 0.5003, 0.2255], ["Al", 0.1453, 0.2455, 0.0461], ["O", 0.4691, 0.6776, 0.8251], ["O", 0.4335, 0.1585, 0.426], ["O", 0.1114, 0.3862, 0.0888], ["O", 0.24, 0.6923, 0.7588], ["Ta", 0.8378, 0.5184, 0.2417], ["O", 0.5236, 0.3202, 0.5879], ["O", 0.927, 0.9088, 0.5171], ["O", 0.7596, 0.509, 0.3831], ["O", 0.7787, 0.7506, 0.6105], ["O", 0.8686, 0.3397, 0.2514], ["O", 0.4205, 0.8858, 0.4151], ["Al", 0.6528, 0.5538, 0.0689], ["Ta", 0.097, 0.5397, 0.1388], ["Al", 0.2606, 0.9109, 0.4537], ["Al", 0.1523, 0.3874, 0.5438], ["O", 0.4688, 0.2567, 0.0752], ["O", 0.1533, 0.7006, 0.1666], ["Ta", 0.0178, 0.1103, 0.7909], ["O", 0.4128, 0.0574, 0.9256], ["O", 0.6001, 0.0912, 0.8058], ["Al", 0.1574, 0.7885, 0.6675], ["Ta", 0.227, 0.8129, 0.0676], ["O", 0.3302, 0.9305, 0.0947], ["O", 0.002, 0.5359, 0.2758], ["O", 0.9722, 0.0058, 0.9084], ["O", 0.31, 0.4776, 0.8964], ["O", 0.9273, 0.5345, 0.0788], ["O", 0.2718, 0.8045, 0.5677], ["Ta", 0.3171, 0.5228, 0.3648], ["O", 0.0374, 0.7279, 0.586], ["Ta", 0.5997, 0.235, 0.7023], ["O", 0.5769, 0.7008, 0.0593], ["Ta", 0.4061, 0.7757, 0.7119], ["Ta", 0.7751, 0.0258, 0.2723], ["O", 0.0626, 0.9178, 0.6964], ["O", 0.93, 0.9835, 0.2552], ["O", 0.9148, 0.4596, 0.8412], ["O", 0.7242, 0.341, 0.7205], ["Ta", 0.9164, 0.6058, 0.9218], ["Ta", 0.4168, 0.3617, 0.9528], ["O", 0.043, 0.4104, 0.6454], ["O", 0.3297, 0.915, 0.7607], ["O", 0.3196, 0.6856, 0.9988], ["O", 0.2116, 0.0289, 0.5485], ["Ta", 0.1103, 0.0337, 0.2557], ["O", 0.4043, 0.6568, 0.3505], ["O", 0.7217, 0.8931, 0.1775], ["O", 0.8752, 0.2984, 0.5249], ["O", 0.6915, 0.1372, 0.6044], ["O", 0.8983, 0.7812, 0.0228], ["O", 0.0541, 0.1013, 0.4083], ["O", 0.8326, 0.1313, 0.3998], ["O", 0.0335, 0.1861, 0.2151], ["O", 0.4172, 0.1289, 0.6775], ["Al", 0.2315, 0.6073, 0.8858], ["O", 0.8084, 0.945, 0.7421], ["O", 0.7377, 0.1491, 0.1802], ["Al", 0.2707, 0.139, 0.6388], ["Ta", 0.7288, 0.7874, 0.057], ["Al", 0.006, 0.8906, 0.9978], ["O", 0.6361, 0.719, 0.4134], ["O", 0.5019, 0.3121, 0.8314], ["O", 0.0804, 0.3404, 0.4146], ["O", 0.6889, 0.8809, 0.9351], ["O", 0.0426, 0.2227, 0.9354], ["O", 0.5397, 0.8913, 0.7385], ["Al", 0.6673, 0.9537, 0.8005], ["Ta", 0.9679, 0.2456, 0.3565], ["Al", 0.4654, 0.6445, 0.9698], ["O", 0.9339, 0.7184, 0.8015], ["O", 0.9621, 0.1022, 0.6227], ["O", 0.9127, 0.2427, 0.7705], ["O", 0.1151, 0.8775, 0.3935], ["O", 0.5145, 0.4998, 0.0097], ["O", 0.2222, 0.5152, 0.4946], ["O", 0.0925, 0.9228, 0.1272], ["O", 0.0938, 0.5929, 0.9587], ["O", 0.2098, 0.1258, 0.1284], ["O", 0.4813, 0.7104, 0.5847], ["Al", 0.8294, 0.1504, 0.5539], ["Al", 0.767, 0.2922, 0.1361], ["Al", 0.4478, 0.0189, 0.7801], ["Ta", 0.3723, 0.1138, 0.0642], ["O", 0.2842, 0.2523, 0.9737], ["O", 0.4102, 0.3956, 0.3864], ["O", 0.4785, 0.0657, 0.1881], ["O", 0.7506, 0.6443, 0.176], ["O", 0.267, 0.2811, 0.5661], ["O", 0.8092, 0.2917, 0.9974], ["Al", 0.92, 0.3133, 0.9078], ["Al", 0.0025, 0.7898, 0.4483], ["O", 0.1345, 0.8289, 0.9369], ["O", 0.8192, 0.5321, 0.5975], ["Al", 0.4096, 0.2911, 0.4976], ["O", 0.7527, 0.6127, 0.9558], ["Ta", 0.4726, 0.0305, 0.3436], ["Ta", 0.8785, 0.397, 0.6606], ["O", 0.631, 0.005, 0.3678], ["O", 0.1694, 0.1399, 0.7541], ["O", 0.8888, 0.7064, 0.3884], ["O", 0.705, 0.4342, 0.1512]]}, "structure_after_r2scan": {"lattice_angstrom": [[11.131, -0.133, -0.102], [-0.133, 11.47, 0.302], [-0.102, 0.302, 11.871]], "sites_fractional": [["Ta", 0.7748, 0.6473, 0.4794], ["Al", 0.4933, 0.7493, 0.4454], ["Ta", 0.9038, 0.8328, 0.6804], ["O", 0.2807, 0.0187, 0.3296], ["Al", 0.0476, 0.0297, 0.5377], ["O", 0.2517, 0.4975, 0.2157], ["Al", 0.1371, 0.235, 0.0591], ["O", 0.4759, 0.6696, 0.8196], ["O", 0.4478, 0.1684, 0.4258], ["O", 0.1101, 0.3792, 0.0936], ["O", 0.2409, 0.6997, 0.7637], ["Ta", 0.8366, 0.5076, 0.238], ["O", 0.52, 0.325, 0.5883], ["O", 0.9379, 0.9181, 0.5186], ["O", 0.7729, 0.5136, 0.3799], ["O", 0.7833, 0.7562, 0.6014], ["O", 0.8684, 0.3321, 0.2378], ["O", 0.4278, 0.891, 0.4275], ["Al", 0.652, 0.5491, 0.0676], ["Ta", 0.0992, 0.533, 0.1329], ["Al", 0.2674, 0.915, 0.4624], ["Al", 0.1405, 0.3827, 0.5314], ["O", 0.4933, 0.2444, 0.0477], ["O", 0.1619, 0.6941, 0.1628], ["Ta", 0.0132, 0.1056, 0.7884], ["O", 0.3949, 0.047, 0.9251], ["O", 0.5939, 0.0892, 0.8134], ["Al", 0.1769, 0.8323, 0.6949], ["Ta", 0.2368, 0.8087, 0.0674], ["O", 0.3432, 0.9226, 0.1094], ["O", 0.0051, 0.5306, 0.2676], ["O", 0.9669, 0.0083, 0.9142], ["O", 0.3065, 0.4814, 0.8994], ["O", 0.9238, 0.5299, 0.0768], ["O", 0.2789, 0.8137, 0.5791], ["Ta", 0.3147, 0.5296, 0.3563], ["O", 0.0513, 0.7572, 0.6117], ["Ta", 0.5899, 0.2321, 0.7031], ["O", 0.5734, 0.6941, 0.0546], ["Ta", 0.4123, 0.7715, 0.7081], ["Ta", 0.7704, 0.0133, 0.2702], ["O", 0.0557, 0.9417, 0.7147], ["O", 0.9325, 0.9793, 0.2656], ["O", 0.9166, 0.4562, 0.843], ["O", 0.7155, 0.3381, 0.733], ["Ta", 0.9118, 0.5964, 0.9199], ["Ta", 0.4168, 0.3591, 0.9434], ["O", 0.0392, 0.4035, 0.637], ["O", 0.3145, 0.9087, 0.7591], ["O", 0.3234, 0.6887, 0.9912], ["O", 0.2085, 0.03, 0.5536], ["Ta", 0.119, 0.019, 0.2555], ["O", 0.3983, 0.6701, 0.3575], ["O", 0.721, 0.8914, 0.1709], ["O", 0.8401, 0.311, 0.5344], ["O", 0.6801, 0.1361, 0.6093], ["O", 0.898, 0.7792, 0.0252], ["O", 0.0653, 0.0962, 0.3965], ["O", 0.8336, 0.1357, 0.3987], ["O", 0.042, 0.1763, 0.2008], ["O", 0.4141, 0.1271, 0.6807], ["Al", 0.2294, 0.6114, 0.8857], ["O", 0.8092, 0.9494, 0.7385], ["O", 0.7408, 0.1425, 0.1809], ["Al", 0.2663, 0.1447, 0.6377], ["Ta", 0.7282, 0.7862, 0.0561], ["Al", 0.0074, 0.8918, 0.0017], ["O", 0.6411, 0.718, 0.4128], ["O", 0.4812, 0.3132, 0.8166], ["O", 0.0604, 0.3292, 0.4129], ["O", 0.6871, 0.8804, 0.9334], ["O", 0.0446, 0.2186, 0.9381], ["O", 0.5339, 0.8948, 0.7416], ["Al", 0.6689, 0.9577, 0.8015], ["Ta", 0.9687, 0.2288, 0.3345], ["Al", 0.4659, 0.6361, 0.9608], ["O", 0.9244, 0.7194, 0.8057], ["O", 0.9584, 0.1205, 0.6139], ["O", 0.9085, 0.239, 0.7729], ["O", 0.1308, 0.8713, 0.3862], ["O", 0.5163, 0.4924, 0.0028], ["O", 0.2072, 0.5117, 0.4724], ["O", 0.0931, 0.9157, 0.1318], ["O", 0.0932, 0.5948, 0.9613], ["O", 0.2193, 0.1124, 0.1321], ["O", 0.4874, 0.7096, 0.5877], ["Al", 0.8161, 0.1592, 0.5471], ["Al", 0.7584, 0.2875, 0.1276], ["Al", 0.4361, 0.0149, 0.7866], ["Ta", 0.38, 0.1101, 0.0603], ["O", 0.2838, 0.251, 0.9885], ["O", 0.4165, 0.4093, 0.3859], ["O", 0.4811, 0.0785, 0.1953], ["O", 0.7502, 0.6371, 0.1703], ["O", 0.2632, 0.2805, 0.5528], ["O", 0.8048, 0.292, 0.9951], ["Al", 0.9185, 0.3048, 0.9057], ["Al", 0.0182, 0.7992, 0.467], ["O", 0.1386, 0.8392, 0.9422], ["O", 0.8118, 0.5354, 0.6037], ["Al", 0.412, 0.2972, 0.49], ["O", 0.7471, 0.6078, 0.9535], ["Ta", 0.4686, 0.0399, 0.3462], ["Ta", 0.87, 0.3925, 0.661], ["O", 0.6341, 0.9967, 0.3677], ["O", 0.1675, 0.1498, 0.7509], ["O", 0.91, 0.7086, 0.4082], ["O", 0.6963, 0.4256, 0.1513]]}, "run_times": ["r²SCAN and HSE06 on the channel's crystal in our DFT code (8 atoms): 44 s on 16 vCPUs (Intel Xeon).", "melt, quench and vibrations of the glass with PET-MAD, 6 runs (108 atoms): 1,697 to 1,790 s each on 4 vCPUs (AMD EPYC).", "r²SCAN relaxation of the glass in our DFT code, 6 runs (108 atoms): 125 to 575 s each on 16 vCPUs (AMD EPYC).", "levels of the glass in our DFT code, once with HSE06 and twice with dielectric-dependent PBE0, 6 runs (108 atoms): 189 to 618 s each on 16 vCPUs (AMD EPYC, Intel Xeon).", "melt and quench of the insulator on the channel with PET-MAD, 10 runs (236 atoms): 1,163 to 2,434 s each on 16 vCPUs (AMD EPYC).", "r²SCAN relaxation of the stack in our DFT code, 10 runs (236 atoms): 237 to 800 s each on 16 vCPUs (AMD EPYC, Intel Xeon)."]}